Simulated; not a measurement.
{"formula": "Tl2Hg3Te4", "space_group": "C2/c", "property": "relaxed structure and ground state", "method": {"name": "PBE", "program": "dft", "in_general": "The crystal is relaxed with density functional theory in a plane-wave PAW code, using PBE, a GGA functional, with spin. DFT starts from a learned potential's guess (PET-MAD or PET-OMat) where that lies near the starting structure, and from the starting structure too where the guess goes far. A few collinear magnetic orders are tried wherever a moment survives, and the relaxation keeps the starting symmetry unless such an order lowers it. All this is at 0 K, for perfectly ordered crystals, without zero-point energy, spin–orbit coupling, a Hubbard U or long-range dispersion forces.", "caveats": ["Spin–orbit coupling, which is left out, may narrow or close this gap. In our tests on 202 insulators with thallium, pooled over methods from PBE and r²SCAN to hybrids and G₀W₀, it took 0.15 eV off the gap in the median, and up to 1.0."]}, "structure": {"cell": {"a": 13.275, "b": 7.441, "c": 14.571, "beta": 117.39}, "sites": [["Tl", "8f", 0.173, 0.0902, 0.0533], ["Hg", "4e", 0, 0.1369, 0.25], ["Hg", "8f", 0.0556, 0.3771, 0.6475], ["Te", "8f", 0.1001, 0.3574, 0.434], ["Te", "8f", 0.1812, 0.0963, 0.7605]], "relaxed_in": "PBE", "starting_structure": "a measured one from the Crystallography Open Database", "before_relaxation": {"space_group": "C2/c", "cell": {"a": 12.648, "b": 7.357, "c": 13.701, "beta": 117.48}, "sites": [["Tl", "8f", 0.1516, 0.0912, 0.0383], ["Hg", "4e", 0, 0.1381, 0.25], ["Hg", "8f", 0.0692, 0.3858, 0.6519], ["Te", "8f", 0.1053, 0.3702, 0.4337], ["Te", "8f", 0.185, 0.0987, 0.7702]]}}, "values": {"volume_Å3_per_atom": 35.5, "density_g_per_cm3": 7.9, "formation_energy_eV_per_atom": -0.197, "band_gap_eV": 0.78, "least_direct_gap_eV": 0.78, "magnetic_order": "none"}, "measured": ["Measured at an unlisted temperature: a = 12.648 Å, b = 7.357 Å, c = 13.701 Å and β = 117.48° (Johnsen et al., Chemistry of Materials, 2011; COD 4000819). The relaxed volume is 13.0% larger. In the measured cell, the relaxed fractional coordinates put every atom within 0.26 Å of its measured place."], "notes_on_the_results": {"notes": ["Relaxed Tl₂Hg₃Te₄: space group C2/c, 18 atoms in the primitive cell, 35.50 Å³ per atom, 7.90 g/cm³", "Neighbours: Tl has 4 Te at 3.28 to 3.67 Å [TlTe₄, all to one side, with angles of 66 to 157°; 2 more Te at 4.21 to 4.32 Å]. Hg1 has 4 Te (2 at 2.89 and 2 at 2.91 Å) [HgTe₄ tetrahedron, angles 106 to 114°]. Hg2 has 4 Te (2 at 2.71, 1 at 3.43 and 1 at 3.52 Å, the nearest two 164° apart) [HgTe₄, with angles of 79 to 164°]. Te1 has 3 Hg (1 at 2.71, 1 at 2.89 and 1 at 3.43 Å, the nearest two 94° apart) and 2 Tl at 3.40 and 3.67 Å. Te2 has 3 Hg (1 at 2.71, 1 at 2.91 and 1 at 3.52 Å, the nearest two 99° apart) and 2 Tl at 3.28 and 3.42 Å. The shortest Tl–Hg distance is 3.76 Å, Hg–Hg 3.89 Å and Tl–Tl 3.90 Å.", "DFT ends in this structure both from the starting structure and from a learned potential's guess.", "Formation energy: −0.197 eV per atom, from hcp Tl (space group P6_3/mmc), bcc Hg (space group Im-3m; PBE puts this form 12 meV per atom lower than α-Hg) and trigonal Te (space group P3_121).", "Magnetism: no moments survive from a start with parallel spins.", "Band gap (PBE): 0.78 eV, direct, at Γ. Spin–orbit coupling, which is left out, may narrow or close this gap. In our tests on 202 insulators with thallium, pooled over methods from PBE and r²SCAN to hybrids and G₀W₀, it took 0.15 eV off the gap in the median, and up to 1.0."]}, "run_times": {"this_calculation": ["PBE single point, 2 runs (18 atoms, 15 k-points, spin-polarised): 14 to 15 s each on 4 vCPUs (AMD EPYC).", "PBE single point, 2 runs (18 atoms, 120 k-points): 12 to 31 s each on 16 vCPUs.", "PBE relaxation, 2 runs (18 atoms): 17 s (60 k-points, 2 steps) and 34 s (32 k-points, 10 steps) on 16 vCPUs.", "PBE relaxation, 2 runs (18 atoms, 15 k-points): 18 s (6 steps) and 26 s (8 steps) on 4 vCPUs (AMD EPYC).", "PBE single point with band energies (18 atoms, 50 k-points, bands at 77 k-points): 21 s on 16 vCPUs (Intel Xeon).", "PBE single point with band energies (18 atoms, 50 k-points, bands at 5 k-points): 18 s on 4 vCPUs (AMD EPYC).", "Together these used 37 vCPU-minutes."]}}